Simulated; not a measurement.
{"formula": "Sr2Sc2Sn2O", "space_group": "I4/mmm", "property": "plasma frequency and Fermi velocity", "method": {"name": "r²SCAN", "program": "The DFT code and BoltzTraP2 26.3.1", "known_error": "In our tests on 28 metals, its plasma frequencies missed the measured ones by 13% in the median and were mostly too high, most of all in the magnets Fe and FeSn, at 1.7 and 2.6 times the measured."}, "notes": ["BoltzTraP2 interpolated the bands from 1826 irreducible k-points. The sums over the Fermi surface are at 300 K, without spin–orbit coupling. The plasma frequency is Drude's, unscreened. All electrons are taken to have one mean free path λ, which isn't calculated. Correlations that make electrons heavier are left out."], "caution": "Some of these results are doubtful; see the notes after them.", "structure": {"cell": {"a": 4.55, "c": 17.081}, "sites": [["Sr", "4e", 0, 0, 0.1682], ["Sc", "4c", 0, 0.5, 0], ["Sn", "4e", 0, 0, 0.3793], ["O", "2a", 0, 0, 0]], "relaxed_in": "r²SCAN", "starting_structure": "a calculated one from the Alexandria database"}, "values": {"plasma_frequency_eV": 0.85, "rms_fermi_velocity_1e5_m_per_s": 4.0, "resistivity_times_mean_free_path_1e-16_ohm_m2": 339, "lowest_plasma_frequency_eV": 0.26, "highest_plasma_frequency_eV": 1.03, "resistivity_times_mean_free_path_along_best_axis_1e-16_ohm_m2": 241, "resistivity_times_mean_free_path_along_worst_axis_1e-16_ohm_m2": null}, "ground_state": {"method": "r²SCAN", "program": "dft", "energy_above_hull_meV_per_atom": 0, "magnetic_order": "none"}, "notes_on_the_results": {"notes": ["The plasma frequency is 1.03 eV in the ab plane and 0.26 along c, with a root mean square of 0.85. On their own k-mesh, these sums have 0.044 states per eV and atom at the Fermi level.", "The resistivity times λ is 241 × 10⁻¹⁶ Ω m² in the ab plane and 1800 along c, with a harmonic mean of 339. A product of over 999 isn't given as a value, since it is only rough, and the k-mesh's noise can make it far too low.", "In this method it has few carriers, whose number rests on a slight overlap of the bands, so these figures are only rough.", "The remaining notes are on the crystal's structure and ground state.", "The ground state's bands, in r²SCAN, touch or overlap only slightly, and that functional can close a real gap."]}, "run_times": {"this_property": ["r²SCAN single point with band energies, 2 runs (7 atoms, 243 k-points): 12 s (bands at 48 k-points) and 19 s (bands at 108 k-points) on 4 vCPUs (AMD EPYC).", "r²SCAN single point with band energies, 7 runs (7 atoms, 243 k-points): from 9 s (bands at 264 k-points) to 35 s (bands at 1,826 k-points) on 16 vCPUs (AMD EPYC), summing to 1.8 min.", "BoltzTraP2, band interpolation and Boltzmann transport, 5 runs (7 atoms, 6 bands): from 3 s (48 irreducible k-points) to 22 s (1,826 irreducible k-points) on 4 vCPUs (Intel Xeon), summing to 37 s.", "Together these used 34 vCPU-minutes."]}}